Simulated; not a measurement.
{"formula": "Ca2FeN2", "space_group": "C2/m", "property": "surface energy and band edges", "of": {"face": "(0 0 1)", "termination": "Fe, with N at 0.43 Å beneath it as cut"}, "method": {"name": "r²SCAN on a slab, with HSE06 for the band edges that are marked so", "program": "dft", "known_error": "Magnets with a gap are untested, and on ten faces of other crystals ionisation energies were on average 0.8 eV too low in r²SCAN and 0.4 eV off in HSE06, and up to 1.7 and 1.1 too low."}, "notes": ["The slab was started in the crystal's magnetic order, and no other was tried at the face.", "The band edges are the crystal's own, and leave out the face's states in the gap.", "The moments are sizes, for each element's outermost atoms, however deep those lie. Each is within a sphere whose radius is about 0.4 of its atom's shortest bond, so a change in that bond at the face changes the value by that alone.", "The cut breaks 7.4 Fe–N (1.87 Å) and 3.7 Fe–Fe (2.42 Å) bonds per nm², for the two new faces together.", "The slab's atoms weren't shaken in DFT, so any distortion that orders the orbitals at the face may have been missed. In our tests with a U on six faces whose ions have a choice of orbitals, shaking lowered two surface energies, by 12 and 23%.", "The slab is bare and stoichiometric. A learned potential (PET-OMat) chose its cut and starting positions, from which r²SCAN relaxed it, with its middle held. A reconstruction may have been missed.", "The remaining notes are on the crystal's structure and ground state.", "r²SCAN can choose the wrong magnetic order, or give one to a crystal that really has none."], "caution": "The crystal's structure or ground state is in some doubt; see the notes after the results.", "structure": {"cell": {"a": 10.835, "b": 4.957, "c": 6.778, "beta": 121}, "sites": [["Ca", "4i", 0.0393, 0, 0.2653], ["Ca", "4i", 0.3222, 0, 0.907], ["Fe", "4i", 0.3706, 0, 0.376], ["N", "4i", 0.1876, 0, 0.1117], ["N", "4i", 0.4797, 0, 0.698]], "relaxed_in": "r²SCAN", "starting_structure": "a calculated one from the Materials Project", "slab": {"atoms": 40, "thickness_A": 23.2, "surface_cell": {"a": 4.96, "b": 5.96, "gamma": 114.6}}}, "values": {"surface_energy_J_per_m2": 1.15, "ionisation_energy_eV": 3.07, "electron_affinity_eV": 2.43, "ionisation_energy_hse06_eV": 3.45, "electron_affinity_hse06_eV": 2.03, "gap_at_face_eV": 0.52, "empty_surface_states_below_conduction_bottom_eV": 0.12, "tensile_surface_stress_averaged_over_directions_N_per_m": 0.2, "outer_atoms_move_out_from_slab_middle_A": {"Fe": -0.18}, "moment_within_spheres_of_topmost_atoms_μB": {"Fe": 2.7}, "their_moment_within_spheres_in_the_crystal_μB": {"Fe": 2.59}}, "ground_state": {"method": "r²SCAN", "program": "dft", "energy_above_hull_meV_per_atom": 0, "magnetic_order": "antiferromagnetic"}, "notes_on_the_results": {"notes": ["Another cut of this face gives 1.35 J/m².", "The remaining notes are on the crystal's structure and ground state.", "Without a U, the gap in r²SCAN of a compound with moments on an open d shell can be several times too narrow."]}, "run_times": {"this_property": ["The learned potential PET-OMat, first guess at the structure, which DFT may not use (20 atoms): 9 s on 4 vCPUs (AMD EPYC).", "The learned potential PET-OMat, screening and relaxations of candidate slabs, 5 runs: from 11 s (at most 96 atoms) to 3.5 min (at most 96 atoms, 12 faces) on 16 vCPUs, summing to 8.0 min.", "r²SCAN relaxation in a fixed cell, 8 runs (spin-polarised, cell with vacuum): from 20 s (20 atoms, 25 k-points, 6 steps) to 6.3 min (160 atoms, 6 k-points, 6 steps) on 16 vCPUs (AMD EPYC), summing to 13 min.", "r²SCAN single point, 13 runs (spin-polarised): from 15 s (20 atoms, 36 k-points, cell with vacuum) to 3.5 min (160 atoms, 9 k-points, cell with vacuum) on 16 vCPUs (AMD EPYC), summing to 13 min.", "r²SCAN single point, 2 runs (20 atoms, 16 k-points, spin-polarised, cell with vacuum): 23 to 38 s each on 4 vCPUs (AMD EPYC).", "r²SCAN single point with band energies, 5 runs (spin-polarised): from 14 s (20 atoms, 100 k-points, bands at 1 k-point) to 8.3 min (160 atoms, 9 k-points, bands at 14 k-points, cell with vacuum) on 16 vCPUs, summing to 18 min.", "r²SCAN single point with band energies (20 atoms, 24 k-points, bands at 1 k-point, spin-polarised): 18 s on 4 vCPUs (AMD EPYC).", "HSE06 single point with band energies (20 atoms, 24 k-points, bands at 4 k-points, spin-polarised): 63 s on 16 vCPUs (AMD EPYC).", "HSE06 single point, 3 runs (spin-polarised, cell with vacuum): from 17 min (20 atoms, 16 k-points) to 68 min (40 atoms, 8 k-points) on 16 vCPUs (AMD EPYC), summing to 1.7 h.", "HSE06 single point, out of memory (100 atoms, 4 k-points, spin-polarised, cell with vacuum): 66 s on 16 vCPUs (AMD EPYC).", "Together these used 42 vCPU-hours.", "These runs were for 4 cuts of its faces together."]}}